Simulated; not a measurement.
{"formula": "La3RuTe2", "space_group": "I4/mmm", "property": "relaxed structure and formation energy", "method": {"name": "r²SCAN+rVV10", "program": "dft"}, "notes": ["A learned potential took the relaxation's first steps, and DFT finished it. No distortion of lower symmetry was looked for, except any that an order of spins or orbitals brings, so the crystal may be unstable against one.", "The values with spin–orbit coupling rest on a further run, with no atom moved. All the others leave it out.", "The hull is built from a list of measured and predicted phases of these elements, in the same method. Most of those were relaxed by a learned potential and then loosely by DFT, which in a few left the potential's cell as it was.", "In our tests the cohesive energies of 22 transition metals missed by 0.4 eV per atom on average, and a compound carries its elements' errors in proportion.", "The states at the Fermi level are averaged over about 0.1 eV.", "A label such as La1 counts that element's sites, in the structure's order.", "The formation energy is relative to double hcp La, hcp Ru and trigonal Te.", "Our list of phases has no other structure of this formula, so none was compared."], "structure": {"cell": {"a": 4.492, "c": 18.815}, "sites": [["La", "2a", 0, 0, 0], ["La", "4e", 0, 0, 0.362], ["Ru", "2b", 0, 0, 0.5], ["Te", "4e", 0, 0, 0.176]], "relaxed_in": "r²SCAN+rVV10", "before_relaxation": {"source": "a calculated one from the Alexandria database", "space_group": "I4/mmm", "cell": {"a": 4.503, "c": 18.951}, "sites": [["La", "2a", 0, 0, 0], ["La", "4e", 0, 0, 0.3613], ["Ru", "2b", 0, 0, 0.5], ["Te", "4e", 0, 0, 0.1757]]}}, "values": {"formation_energy_eV_per_atom": -1.267, "energy_above_hull_meV_per_atom": 47, "cohesive_energy_eV_per_atom": 5.33, "band_gap_eV": 0.0, "states_at_fermi_level_per_eV_per_atom": 0.44, "unenhanced_sommerfeld_coefficient_mJ_per_K2_per_mol_of_atoms": 1.03, "density_g_per_cm3": 6.76, "volume_Å3_per_atom": 31.64, "magnetic_order": "none", "formation_energy_with_spin_orbit_eV_per_atom": -1.261, "band_gap_with_spin_orbit_eV": 0.0, "states_at_fermi_level_with_spin_orbit_per_eV_per_atom": 0.44, "dimensions_of_bonding": 3, "is_polar": false, "nearest_neighbours_Å": {"La–Ru": 2.6, "La–Te": 3.26}, "neighbours": {"La1": "4 Ru at 3.18 Å and 2 Te at 3.31 Å", "La2": "1 Ru at 2.60 Å and 5 Te (4 at 3.26 and 1 at 3.50 Å)", "Ru": "6 La (2 at 2.60 and 4 at 3.18 Å, the nearest two 180° apart) [octahedron, uneven bonds]", "Te": "6 La (4 at 3.26, 1 at 3.31 and 1 at 3.50 Å) [TeLa₆ octahedron, angles 77 to 103°]"}, "lowest_mixture_of_other_formulas": [{"formula": "La6RuTe5", "space_group": "C2/m", "share_of_atoms": 0.8, "formation_energy_eV_per_atom": -1.586, "structure_is_by_analogy": true}, {"formula": "La2Ru", "space_group": "Pnma", "share_of_atoms": 0.15, "formation_energy_eV_per_atom": -0.296, "structure_is_from": "OQMD"}, {"formula": "Ru", "share_of_atoms": 0.05}], "energy_above_that_mixture_meV_per_atom": 47}, "notes_on_the_results": {"notes": ["Through its 2 Te, La1 shares corners with 10 La (La–Te–La 77 to 180°). Through its 5 Te, La2 shares edges with 8 La, and corners with 9 La (La–Te–La 77 to 180°). That count leaves out Ru.", "No lower state came from starting with parallel spins."], "on_the_method": {"known_error": "On compounds with a large volume per atom in our tests, it missed measured formation enthalpies by 0.06 eV per atom and volumes by 1.7% on average. Its competing phases and elements may have used any of our builds. Put on one zero, their energies agreed within 0.13 meV per atom in nine of ten, but about one magnetic run in fifty ended in another state."}}, "run_times": {"relaxation_and_ground_state": ["The learned potential PET-MAD, first guess at the structure, which DFT may not use (6 atoms): 12 s on 4 vCPUs (AMD EPYC).", "r²SCAN+rVV10 single point, 5 runs (6 atoms): from 6 s (243 k-points, light settings) to 13 s (75 k-points, spin-polarised) on 4 vCPUs (AMD EPYC), summing to 50 s.", "r²SCAN+rVV10 relaxation (6 atoms, 243 k-points, 4 steps): 7 s on 16 vCPUs (AMD EPYC).", "r²SCAN+rVV10 single point with band energies (6 atoms, 243 k-points, bands at 127 k-points): 9 s on 16 vCPUs (AMD EPYC).", "r²SCAN+rVV10 single point with density of states (6 atoms, 147 k-points, 1,176-point k-mesh for the density of states): 18 s on 4 vCPUs (AMD EPYC).", "r²SCAN+rVV10+SOC single point with density of states (6 atoms, 147 k-points, 1,176-point k-mesh for the density of states): 21 s on 16 vCPUs (AMD EPYC).", "Together these used 15 vCPU-minutes."]}}